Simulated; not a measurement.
{"formula": "Y6SnP2Te3", "space_group": "C2/m", "property": "relaxed structure and formation energy", "method": {"name": "r²SCAN+rVV10", "program": "dft"}, "notes": ["A learned potential took the relaxation's first steps, and DFT finished it. No distortion of lower symmetry was looked for, except any that an order of spins or orbitals brings, so the crystal may be unstable against one.", "The values with spin–orbit coupling rest on a further run, with no atom moved. All the others leave it out.", "The hull is built from a list of measured and predicted phases of these elements, in the same method. Most of those were relaxed by a learned potential and then loosely by DFT, which in a few left the potential's cell as it was.", "In our tests the cohesive energies of 22 transition metals missed by 0.4 eV per atom on average, and a compound carries its elements' errors in proportion.", "The states at the Fermi level are averaged over about 0.1 eV.", "A label such as Y1 counts that element's sites, in the structure's order.", "Our list of phases has no other structure of this formula, so none was compared."], "structure": {"cell": {"a": 18.597, "b": 4.196, "c": 8.589, "beta": 104.53}, "sites": [["Y", "4i", 0.1663, 0, 0.1127], ["Y", "4i", 0.1761, 0, 0.5645], ["Y", "4i", 0.4889, 0, 0.7509], ["Sn", "2a", 0, 0, 0], ["P", "4i", 0.3311, 0, 0.6619], ["Te", "2c", 0, 0, 0.5], ["Te", "4i", 0.3355, 0, 0.1675]], "relaxed_in": "r²SCAN+rVV10", "before_relaxation": {"source": "a calculated one from the Alexandria database", "space_group": "C2/m", "cell": {"a": 18.698, "b": 4.207, "c": 8.645, "beta": 104.6}, "sites": [["Y", "4i", 0.1671, 0, 0.1151], ["Y", "4i", 0.1767, 0, 0.5639], ["Y", "4i", 0.4877, 0, 0.7493], ["Sn", "2a", 0, 0, 0], ["P", "4i", 0.331, 0, 0.6616], ["Te", "2c", 0, 0, 0.5], ["Te", "4i", 0.3362, 0, 0.1675]]}}, "values": {"formation_energy_eV_per_atom": -1.628, "energy_above_hull_meV_per_atom": 31, "cohesive_energy_eV_per_atom": 5.31, "band_gap_eV": 0.0, "states_at_fermi_level_per_eV_per_atom": 0.36, "unenhanced_sommerfeld_coefficient_mJ_per_K2_per_mol_of_atoms": 0.85, "density_g_per_cm3": 5.62, "volume_Å3_per_atom": 27.03, "magnetic_order": "none", "formation_energy_with_spin_orbit_eV_per_atom": -1.624, "band_gap_with_spin_orbit_eV": 0.0, "states_at_fermi_level_with_spin_orbit_per_eV_per_atom": 0.37, "dimensions_of_bonding": 3, "is_polar": false, "nearest_neighbours_Å": {"Y–P": 2.79, "Y–Sn": 2.97, "Y–Te": 3.05}, "neighbours": {"Y1": "2 P at 2.85 Å, 1 Sn at 3.00 Å and 3 Te (1 at 3.06 and 2 at 3.19 Å)", "Y2": "3 P (1 at 2.79 and 2 at 2.84 Å) and 3 Te (2 at 3.16 and 1 at 3.18 Å) [YP₃Te₃ octahedron, angles 83 to 95°]", "Y3": "1 P at 2.84 Å, 2 Sn at 2.97 Å and 3 Te (2 at 3.05 and 1 at 3.16 Å) [YPTe₃, with angles of 85, 87, 93 and 177°]", "Sn": "6 Y (4 at 2.97 and 2 at 3.00 Å) [octahedron, angles 84 to 96°]", "P": "6 Y (1 at 2.79, 3 at 2.84 and 2 at 2.85 Å)", "Te1": "6 Y (4 at 3.05 and 2 at 3.18 Å)", "Te2": "6 Y (1 at 3.06, 3 at 3.16 and 2 at 3.19 Å)"}, "shortest_distances_of_other_pairs_Å": {"Y–Y": 3.84}, "lowest_mixture_of_other_formulas": [{"formula": "Y2PTe", "space_group": "P6_3/mmc", "share_of_atoms": 0.667, "formation_energy_eV_per_atom": -1.838, "structure_is_by_analogy": true}, {"formula": "Y2SnTe", "space_group": "I4_1/amd", "share_of_atoms": 0.333, "formation_energy_eV_per_atom": -1.3, "structure_is_from": "Alexandria"}], "energy_above_that_mixture_meV_per_atom": 31}, "notes_on_the_results": {"notes": ["Through its 2 P and 3 Te, Y1 shares edges with 8 Y, and corners with 9 Y (Y–P/Te–Y 89 to 178°). Through its 3 P and 3 Te, Y2 shares edges with 12 Y, and corners with 6 Y (Y–P/Te–Y 176 to 180°). Through its 1 P and 3 Te, Y3 shares edges with 5 Y, and corners with 10 Y (Y–P/Te–Y 87 to 180°). That count leaves out Sn.", "The formation energy is relative to hcp Y (ferromagnetic in r²SCAN+rVV10, unlike the real metal; the moments lower that metal by about 40 meV per Y atom), grey Sn, black P (measured enthalpies usually start from red P or else from white P, which lies higher) and trigonal Te.", "No lower state came from starting with parallel spins."], "on_the_method": {"known_error": "On compounds with a large volume per atom in our tests, it missed measured formation enthalpies by 0.06 eV per atom and volumes by 1.7% on average. Its competing phases and elements may have used any of our builds. Put on one zero, their energies agreed within 0.13 meV per atom in nine of ten, but about one magnetic run in fifty ended in another state."}}, "run_times": {"relaxation_and_ground_state": ["The learned potential PET-MAD, first guess at the structure, which DFT may not use (12 atoms): 12 s on 4 vCPUs (AMD EPYC).", "r²SCAN+rVV10 single point (12 atoms, 36 k-points, spin-polarised): 22 s on 4 vCPUs (AMD EPYC).", "r²SCAN+rVV10 single point, 4 runs (12 atoms): from 7 s (108 k-points, light settings) to 16 s (288 k-points) on 16 vCPUs (AMD EPYC), summing to 47 s.", "r²SCAN+rVV10 relaxation (12 atoms, 135 k-points, 5 steps): 17 s on 16 vCPUs (AMD EPYC).", "r²SCAN+rVV10 single point with band energies (12 atoms, 160 k-points, bands at 225 k-points): 26 s on 16 vCPUs (AMD EPYC).", "r²SCAN+rVV10 single point with density of states (12 atoms, 80 k-points, 640-point k-mesh for the density of states): 20 s on 16 vCPUs (AMD EPYC).", "r²SCAN+rVV10+SOC single point with density of states (12 atoms, 80 k-points, 640-point k-mesh for the density of states): 52 s on 16 vCPUs (AMD EPYC).", "Together these used 45 vCPU-minutes."]}}